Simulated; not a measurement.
{"formula": "Hf4TaC5", "space_group": "R-3m", "property": "optical response and colour of a metal", "method": {"name": "r²SCAN", "program": "dft", "known_error": "In our tests on 21 metals, its reflectance near 633 nm missed the measured one by 4 percentage points in the median, but by 19 to 28 in copper, TiN and AuAl₂, and in an earlier test by 38 in VN."}, "notes": ["The spectrum is that of independent particles, without local fields or spin–orbit coupling. The free electrons' damping isn't calculated, but taken as 0.1 eV. The transitions between bands are smeared by 0.1 eV, and their lifetimes, which would smooth peaks and dips, are left out.", "A reflectance is a flat surface's at normal incidence, and the colour is that of its mirror reflection in daylight. They and ε are means over polarisations. The film is free-standing and has that mean ε, and the sunlight is AM1.5G. The sphere is far smaller than the wavelength, and a value for a range is a mean over photon energy.", "The lowest plasmon is taken as the first energy at which ε₁ rises through zero with an ε₂ under 2, or under 5 if that zero is sharp. The strongest peak of energy loss can lie far higher. Over 8 eV ε₁ often grazes zero, so the plasmon can be many eV wide, and another zero could have counted. Its energy hasn't been tested against measurement.", "The remaining notes are on the crystal's structure and ground state.", "Another structure of this formula, one from Alexandria in space group I4/m, lies 9 meV per atom below the crystal."], "structure": {"cell": {"a": 3.252, "c": 39.891}, "sites": [["Hf", "6c", 0, 0, 0.2002], ["Hf", "6c", 0, 0, 0.3993], ["Ta", "3a", 0, 0, 0], ["C", "3b", 0, 0, 0.5], ["C", "6c", 0, 0, 0.099], ["C", "6c", 0, 0, 0.302]], "relaxed_in": "r²SCAN", "starting_structure": "a calculated one, made by putting other elements into a structure from the Materials Project or the Crystallography Open Database and relaxing it with the learned potential PET-OMat"}, "values": {"unscreened_plasma_energy_of_free_electrons_eV": 4.54, "least_unscreened_plasma_energy_over_polarisations_eV": 4.23, "polarisation_of_plasmon_and_onset": "none, as they are those of the mean ε", "lowest_plasmon_eV": 21.97, "interband_onset_eV": null, "reflectance_percent": {"450 nm": 37, "550 nm": 41, "633 nm": 42, "650 nm": 42}, "permittivity_at_633_nm": {"ε1": 6.5, "ε2": 14}, "interband_ε2": {"0.5 eV": 31, "0.75 eV": 16, "1 eV": 11, "1.25 eV": 9.6, "1.5 eV": 9.3, "2 eV": 14, "3 eV": 10, "5 eV": 9.8}, "colour_CIELAB": {"L*": 70, "a*": 0, "b*": 4, "C*": 4}, "sunlight_absorbed_by_an_opaque_piece_percent": 53, "daylight_through_a_10_nm_film_percent": 34, "width_of_hyperbolic_range_eV": 0.0, "absorption_of_a_small_sphere_in_water_um2_per_um3": {"400 to 700 nm": 14, "700 to 1350 nm": 9.4}, "mean_interband_ε2_from_800_to_2500_nm": 14}, "ground_state": {"method": "r²SCAN", "program": "dft", "energy_above_hull_meV_per_atom": 12, "magnetic_order": "none"}, "notes_on_the_results": {"notes": ["The free electrons' plasma energy is 4.54 eV (4.7 across c and 4.2 along c). The mean ε₁ first rises through zero at 1.27 eV, but with an ε₂ of 11 that is too damped to count as a plasmon. The lowest zero that is sharp, or has little loss, is the plasmon at 21.97 eV.", "Up to 8 eV, the mean ε₂ of the transitions between bands has a local peak of 14 at 2.0 eV. It is already over 1 at 0.3 eV, the lowest energy that is looked at, so no onset is given. A clear window, in which it stays under 1 just above the plasmon, is looked for only where the plasmon lies under 5 eV.", "At 633 nm, depending on the polarisation, it reflects 43% across c and 41% along c, a contrast of 2 points.", "Between 0.5 and 5 eV, a small sphere of it in water absorbs with its most prominent peak at 1.31 eV, where its cross-section for each volume is 12 μm² per μm³ and ε is −1.9 + 8.7i for the polarisation that absorbs most. By 5 eV that cross-section has risen further, to 34. The sphere's plasmon needs ε₁ near −3.5 and a small ε₂.", "From 7.69 eV to 8 eV, the highest that is looked at, ε₁ is negative for one polarisation and positive for another, and that is the widest of several such stretches. But to count as hyperbolic it has to be larger in size than ε₂ in both, and no such range is 0.05 eV wide. Within that stretch it comes nearest at 7.76 eV, where ε is −0.38 + 7.7i across c and 0.38 + 7.6i along c."]}, "run_times": {"this_property": ["r²SCAN single point with independent-particle optics (10 atoms, 675 k-points, 65 empty bands): 19 min on 4 vCPUs (AMD EPYC)."]}}